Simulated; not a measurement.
{"material": "amorphous N₂₈Ti₂₈Mg₂₃Cu₂₁", "nominal_atomic_percent": {"Cu": 21.0, "Mg": 23.0, "N": 28.0, "Ti": 28.0}, "how_its_cells_were_made": "The learned potential PET-MAD-S 1.6 cooled 6 melts of about 100 atoms (starting temperature 2800 to 3100 K) at 61 to 570 K/ps, with its pressure corrected to DFT's, to 45% of their starting temperature, and then to 300 K in a few ps. VASP, in r²SCAN at one k-point, without spin, then relaxed each glass's atoms and volume at 0 K. Springs keep nitrogen atoms from pairing while a cell is hot, so a real melt might lose that nitrogen as gas. So fast a quench leaves more disorder than a real glass has, and the composition may really crystallise or unmix.", "caution": "Some of these results are doubtful; see the notes after them.", "cell": "Number 4 of 6. One cell's values scatter about the glass's.", "atoms_in_the_cell": {"Cu": 21, "Mg": 23, "N": 29, "Ti": 28}, "structure": {"method": "A learned potential's quench, relaxed in r²SCAN by VASP.", "cubic_cell_side_angstrom": 10.966, "positions_angstrom": {"Cu": [[5.67, 8.08, 0.91], [3.8, 5.27, 1.96], [1.87, 2.17, 6.54], [4.5, 4.28, 8.84], [5.1, 5.67, 10.82], [7.38, 2.39, 7.9], [2.66, 5.27, 10.7], [6.11, 5.83, 2.09], [3.56, 3.87, 6.7], [7.49, 8.35, 7.15], [8.99, 5.41, 10.01], [7.9, 6.06, 7.86], [2.9, 3.13, 4.57], [5.18, 4.72, 4.14], [1.16, 4.46, 6.21], [6.38, 6.93, 5.32], [6.86, 4.38, 9.26], [8.97, 7.76, 9.46], [9.92, 8.53, 7.49], [7.38, 6.74, 0.12], [1.09, 0.79, 8.31]], "Mg": [[1.82, 3.33, 8.77], [0.21, 10.06, 5.81], [0.25, 4.31, 10.95], [9.24, 3.85, 6.35], [7.21, 3.88, 0.78], [0.51, 7.19, 10.3], [2.72, 6.04, 8.14], [8.55, 9.71, 5.08], [6.12, 4.53, 6.66], [9.31, 8.89, 0.88], [9.35, 2.95, 9.38], [6.81, 0.08, 6.9], [4.97, 2.77, 2.54], [7.78, 4.66, 3.74], [5.59, 6.99, 8.64], [1.86, 3.64, 2.33], [10.69, 10.03, 9.62], [10.61, 5.75, 8.1], [9.71, 1.01, 7.21], [4.71, 10.59, 1.29], [8.95, 0.91, 0.44], [3.85, 2.83, 10.88], [5.28, 2.01, 5.25]], "N": [[7.07, 0.26, 4.59], [6.5, 9.51, 8.38], [4.57, 0.6, 9.67], [0.68, 1.79, 2.56], [1.84, 8.85, 6.11], [10.25, 2.48, 0.21], [1.72, 8.95, 10.2], [7.19, 10.82, 0.35], [4.45, 6.52, 4.85], [9.63, 3.34, 4.27], [10.43, 5.56, 6.05], [9.89, 0.51, 5.07], [3.82, 9.17, 4.59], [9.09, 6.37, 3.54], [2.6, 0.21, 1.0], [10.87, 7.61, 1.37], [5.93, 9.18, 2.67], [10.59, 10.58, 0.75], [2.81, 8.25, 1.95], [5.73, 2.34, 0.69], [4.8, 0.24, 6.41], [4.49, 0.85, 3.27], [8.87, 9.36, 2.94], [1.51, 10.93, 4.37], [3.78, 7.94, 8.15], [1.1, 6.87, 3.95], [2.75, 10.73, 7.97], [0.07, 4.75, 2.01], [8.73, 1.29, 2.48]], "Ti": [[2.76, 5.67, 4.51], [4.61, 9.8, 8.2], [1.94, 8.94, 3.85], [10.68, 5.17, 4.01], [8.97, 6.84, 5.59], [10.49, 10.92, 2.95], [1.97, 8.88, 8.15], [2.5, 0.81, 2.88], [8.49, 1.63, 4.4], [10.38, 7.98, 3.33], [1.28, 9.32, 1.19], [7.56, 7.79, 3.02], [9.51, 6.01, 1.56], [4.05, 1.39, 7.9], [0.44, 1.91, 4.62], [7.06, 9.29, 10.11], [4.42, 7.76, 3.2], [2.78, 10.75, 10.08], [0.78, 7.21, 5.87], [1.47, 6.52, 2.03], [2.89, 10.65, 5.9], [7.47, 10.64, 2.55], [5.3, 10.38, 4.21], [3.32, 7.85, 10.93], [9.99, 2.9, 2.26], [3.68, 7.86, 6.07], [6.26, 1.32, 10.26], [0.75, 1.23, 0.61]]}}, "density": {"method": "The volume that VASP's r²SCAN gave after the learned potential's quench.", "known_error": "Against 31 measured amorphous metals it was 3% high on average, and its root-mean-square error in a change was 9%.", "g_per_cm3": 4.58}, "resistivity": {"method": "Calculated by the Kubo–Greenwood formula, in r²SCAN without spin, by our plane-wave PAW DFT code, at 500 eV on a shifted 3×3×3 mesh. The formula's delta function is broadened to a half-width of 0.1 eV at 1/e of its height. The conductivity is averaged over the axes. The structure is VASP's relaxed one, with no thermal motion, so the temperature enters only by the Fermi function. Spin–orbit coupling, localisation beyond the cell, and a real sample's impurities, voids and surfaces are left out.", "known_error": "It narrowly missed our bar on 93 measured amorphous metals with under 40% of Mn, Fe and Co. It was about 10% low on average, and the root-mean-square error of the logarithm was 26% (32% among films), against 53% for one constant. By a split made afterwards, the 71 that are based on transition metals give 21% against 28%, with 83% of clearly different pairs in the right order, where our bar is 85%. All ten that measure over 300 µΩ cm came out at 0.4 to 0.7 of that. Only one of the 93 held nitrogen, and none was a boride or phosphide of an early transition metal.", "cautions": ["Some of these results are doubtful; see the notes after them."], "at_300_k_microohm_cm": 321.0, "at_other_broadenings_microohm_cm": {"0.05 eV": 415.0, "0.2 eV": 267.0, "0.4 eV": 247.0}, "notes_on_the_results": {"cautions": ["In this cell, Bragg reflections are stronger than in most of our glasses, and such partial order can lower the resistivity.", "In this cell, the program found no broadening at which the conductivity is level at 300 K.", "Halving or doubling the broadening changes it by over a fifth, so it isn't converged.", "The ten checked alloys that were calculated at over 200 µΩ cm came out at 0.5 to 1.4 of their measured values, and mostly too low."]}}, "density_of_states": {"method": "Our sums over the same levels, in r²SCAN without spin, by our plane-wave PAW DFT code, each broadened by exp(−x²/s²) with s = 0.15 eV, and counting both spins.", "known_error": "It wasn't checked against measurements. A measured Sommerfeld coefficient is larger than the bare one, by the electrons' coupling to vibrations and spins.", "at_the_fermi_level_per_ev_and_atom": 0.34}, "notes_on_the_results": {"caution": ["Some or all of this alloy's cells have partly unmixed, into domains about as wide as a cell. So the values can depend on the cell's size, and needn't be a uniform glass's."]}, "run_times": ["r²SCAN ground state and Kubo–Greenwood sums in our DFT code (101 atoms): 174 s on 16 vCPUs (AMD EPYC)."]}